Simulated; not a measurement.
{"material": "amorphous SiO₂/largely crystalline HfO₂ with an oxide layer of 75% Al and 25% B", "family": "dipole layers between amorphous silica and largely crystalline hafnia", "design": {"dopant": "Al", "codopant": "B", "share": 25}, "added_cations_1e14_per_cm2": {"Al": 5.44, "B": 1.81}, "method": "Learned potentials made this structure. NEP89 quenched the two films, and PET-MAD relaxed them, and then, with every mass set to 25 u, melted the middle of the stack at 5000 K, held it at 3200 K for 4.5 ps, cooled it to 1400 K in 9 ps and then to 100 K, and relaxed it. r²SCAN at 500 eV (PAW, Γ point, dipole correction) then relaxed it for up to 12 steps, towards 0.12 eV/Å. Atoms tagged 0 stayed where the potentials put them, and those tagged 2 moved as one body. The undoped stacks' and crystalline oxides' values were calculated beforehand in the DFT code, with the same PAW files. A threshold shift is the vacuum step of a blank, which is the same stack with a layer of HfO₂, less this stack's.", "check_against_measurements": "This method missed its check: for six elements, differences between mean shifts were 0.32 V off, where 0.25 was allowed and predicting no change gives 0.44. That supports a large change's direction, and not its size. The other quantities are unchecked. Measured with Al alone, in other stacks: +40 mV for each 10¹⁴/cm² (Suarez-Segovia et al., IEEE Electron Device Letters), and +0.12 V for 0.56 nm of its oxide (Zheng et al., IEEE Transactions on Electron Devices, 2022). No measured shift was compared for B.", "limits": "There is no silicon channel, gate metal or fixed charge, and the layer was put at the interface by hand. The potentials have no explicit long-range electrostatics. PET-MAD's energies favour large dipoles more than r²SCAN's do, so it probably exaggerates differences between layers. The slab's free faces can set its gap. The melt's height is fixed by an assumed volume for each oxide, which the added thickness mostly repeats.", "note": "This is one small glass. Its step scatters from glass to glass by 0.6 to 1.2 V, depending on the layer, so only the mean of many is a prediction. A state's shares are as the DFT code divides it among the atoms, and another division would give other shares.", "zero_of_the_shifts": "The blank only adds HfO₂ to HfO₂, which should shift nothing, yet its vacuum step lies 0.26 ± 0.05 V from that of the stack with no layer, for an unknown cause. So the zero of these shifts is unsure by about that much, and those from the blank were mostly more negative than the measured ones.", "threshold_shift_of_all_cells_V": {"mean": 0.13, "standard_error": 0.077, "cells": 128, "mean_from_the_stack_with_no_layer": 0.394}, "r2SCAN": {"vacuum_step_hafnia_less_silica_eV": -2.152, "slab_gap_eV": 3.302, "highest_filled_state_shares": {"O": 0.94, "Si": 0.0, "Hf": 0.02, "B": 0.0, "Al": 0.03}, "lowest_empty_state_shares": {"O": 0.4, "Si": 0.0, "Hf": 0.6, "B": 0.0, "Al": 0.0}, "threshold_shift_V": 0.581, "largest_force_left_eV_per_angstrom": 0.088, "dopants": {"Al": {"effective_coordination_number": 4.0, "oxygen_bond_angstrom": 1.771, "share_of_its_oxygens_on_Si": 0.38, "share_of_its_oxygens_on_Hf": 0.52}, "B": {"effective_coordination_number": 2.92, "oxygen_bond_angstrom": 1.364, "share_of_its_oxygens_on_Si": 0.0, "share_of_its_oxygens_on_Hf": 0.83}}, "Si_O_Si_bridges": 42, "oxygens_on_one_Si": 12, "O_O_bonds": 0}, "structure_from_the_learned_potentials": {"cell_angstrom": [10.5, 10.5, 28.0], "elements": "O Si Si O O Si Si O O Si O O O O O O Si Si O O O O O Si O O O O O Si O O Si Si Si O O O O O Si O Si O O Si O Si O O O O O O Si Si Si O Si O Si O O O O O Si Si Si O O O O O O O Hf O O Hf Hf O Hf O Hf O O Hf O O O Hf O O Hf O Hf O O Hf O O O O Hf O O O Hf Hf O O O Hf O Hf O Hf O O O Hf O Hf O Hf O O O Hf O O Hf O O Hf O Hf O O O Hf O O B O O Al O O O Al O Al O O O O Al B O O Al Al", "tags": "01110110100100100000110011110000010110001101001101000110001101001101100012212112121121211212222111121122221221122221211121122112121112212211212211111111111111111111", "positions_angstrom": [[3.617, 1.126, 7.211], [0.422, 1.249, 11.664], [7.205, 0.28, 11.48], [7.706, 0.675, 9.943], [2.63, 7.328, 5.385], [6.904, 5.97, 11.564], [3.003, 2.261, 11.159], [6.095, 4.151, 5.622], [6.564, 7.129, 12.598], [1.507, 3.139, 6.007], [9.418, 0.23, 5.838], [2.118, 8.267, 9.907], [2.141, 4.634, 5.768], [0.182, 6.115, 5.83], [6.198, 3.052, 10.0], [10.441, 2.784, 5.675], [6.279, 2.517, 5.812], [1.749, 6.162, 6.161], [7.219, 9.412, 6.69], [8.988, 1.961, 7.761], [0.074, 10.314, 12.496], [10.355, 2.528, 12.48], [2.459, 2.173, 5.111], [8.832, 9.543, 6.791], [4.457, 2.551, 11.876], [2.111, 8.253, 12.629], [9.766, 8.085, 10.616], [2.937, 6.129, 11.312], [9.32, 8.074, 6.395], [2.61, 7.685, 8.48], [4.846, 8.746, 6.152], [6.202, 2.205, 7.411], [6.778, 5.261, 6.612], [9.646, 8.853, 12.056], [9.443, 6.507, 6.766], [10.277, 1.144, 10.155], [7.024, 1.811, 12.159], [1.699, 2.822, 7.602], [9.465, 6.393, 8.398], [7.808, 2.2, 5.36], [8.405, 1.911, 15.409], [5.926, 6.119, 10.292], [3.26, 8.761, 5.928], [0.398, 5.643, 10.258], [5.09, 1.649, 5.095], [9.194, 1.832, 6.137], [3.136, 1.583, 9.685], [2.789, 7.703, 11.308], [9.324, 9.931, 8.29], [8.382, 5.89, 10.932], [3.969, 6.852, 8.794], [2.619, 8.9, 7.406], [6.53, 4.688, 8.112], [8.789, 3.414, 14.747], [6.004, 2.922, 11.574], [3.077, 2.262, 8.238], [6.088, 8.315, 7.058], [6.265, 6.781, 6.567], [9.63, 6.529, 10.033], [2.039, 1.169, 11.884], [3.602, 1.123, 5.58], [5.854, 10.03, 11.855], [8.343, 5.433, 6.268], [1.749, 6.509, 7.768], [8.283, 9.717, 12.033], [9.948, 7.903, 13.275], [5.746, 3.326, 8.489], [9.071, 0.858, 9.048], [5.145, 7.392, 9.727], [5.972, 8.356, 8.69], [3.092, 10.142, 5.078], [4.138, 3.494, 8.338], [2.331, 7.676, 16.251], [0.333, 7.86, 20.899], [0.382, 9.611, 22.854], [8.601, 9.943, 18.709], [1.748, 9.609, 21.379], [8.822, 0.64, 14.567], [3.158, 9.974, 16.629], [6.996, 2.602, 21.397], [9.136, 7.696, 18.782], [5.585, 0.857, 20.909], [8.679, 4.344, 18.991], [10.124, 3.024, 18.816], [9.588, 4.353, 22.489], [4.681, 8.664, 14.264], [8.44, 9.607, 22.919], [1.206, 6.237, 17.323], [6.788, 2.297, 15.527], [8.108, 4.352, 21.11], [4.443, 8.13, 11.085], [6.996, 6.103, 21.397], [3.183, 9.607, 22.913], [8.442, 6.107, 22.919], [1.747, 2.608, 21.376], [6.485, 9.16, 19.245], [1.246, 7.191, 14.192], [2.832, 4.866, 16.988], [7.583, 6.184, 19.329], [7.0, 9.604, 21.392], [3.372, 9.699, 19.194], [6.566, 0.375, 17.664], [5.626, 2.603, 22.869], [5.581, 4.352, 20.911], [1.746, 6.109, 21.378], [2.862, 7.86, 21.095], [0.415, 8.155, 17.858], [8.111, 7.854, 21.105], [9.586, 7.855, 22.489], [3.485, 4.434, 18.857], [7.974, 7.682, 17.27], [5.582, 7.848, 20.91], [8.441, 2.602, 22.922], [9.588, 0.856, 22.488], [5.627, 6.101, 22.87], [3.052, 1.061, 18.121], [0.331, 4.358, 20.897], [0.159, 3.828, 13.98], [4.628, 2.64, 18.147], [9.936, 5.843, 18.355], [0.384, 2.608, 22.854], [6.496, 2.366, 17.617], [1.031, 0.314, 17.926], [4.329, 4.356, 22.491], [5.626, 9.605, 22.86], [4.607, 8.201, 19.07], [7.289, 4.343, 17.457], [2.865, 0.857, 21.093], [2.345, 2.651, 19.26], [4.33, 7.856, 22.491], [0.676, 5.371, 12.931], [5.088, 7.974, 17.118], [9.89, 1.14, 18.63], [2.861, 4.361, 21.095], [0.382, 6.107, 22.855], [6.589, 4.21, 14.575], [0.336, 0.862, 20.897], [4.331, 0.855, 22.489], [2.096, 5.914, 19.222], [7.484, 2.602, 19.334], [8.113, 0.855, 21.102], [6.52, 6.36, 17.342], [3.184, 2.608, 22.906], [3.184, 6.11, 22.91], [7.21, 10.008, 18.441], [6.513, 4.404, 12.327], [0.688, 9.271, 15.208], [3.235, 4.701, 15.215], [6.616, 5.904, 15.426], [8.824, 1.735, 16.972], [0.429, 5.675, 15.542], [3.972, 8.583, 15.826], [2.634, 2.001, 16.422], [5.454, 8.546, 12.732], [4.764, 3.939, 14.929], [0.74, 1.603, 14.922], [2.137, 3.566, 11.066], [2.908, 6.106, 14.31], [10.464, 0.082, 14.355], [1.866, 2.235, 15.383], [2.046, 3.445, 14.674], [4.854, 6.029, 18.726], [1.456, 9.28, 16.805], [1.555, 5.128, 11.377]]}, "structure_after_r2SCAN": {"cell_angstrom": [10.5, 10.5, 28.0], "elements": "O Si Si O O Si Si O O Si O O O O O O Si Si O O O O O Si O O O O O Si O O Si Si Si O O O O O Si O Si O O Si O Si O O O O O O Si Si Si O Si O Si O O O O O Si Si Si O O O O O O O Hf O O Hf Hf O Hf O Hf O O Hf O O O Hf O O Hf O Hf O O Hf O O O O Hf O O O Hf Hf O O O Hf O Hf O Hf O O O Hf O Hf O Hf O O O Hf O O Hf O O Hf O Hf O O O Hf O O B O O Al O O O Al O Al O O O O Al B O O Al Al", "tags": "01110110100100100000110011110000010110001101001101000110001101001101100012212112121121211212222111121122221221122221211121122112121112212211212211111111111111111111", "positions_angstrom": [[3.617, 1.126, 7.211], [0.514, 1.117, 11.583], [7.293, 0.248, 11.443], [7.777, 0.72, 9.942], [2.63, 7.328, 5.385], [6.954, 5.893, 11.495], [3.08, 2.154, 11.151], [6.095, 4.151, 5.622], [6.691, 7.112, 12.472], [1.507, 3.139, 6.007], [9.418, 0.23, 5.838], [2.143, 8.257, 9.922], [2.141, 4.634, 5.768], [0.182, 6.115, 5.83], [6.223, 3.004, 9.979], [10.441, 2.784, 5.675], [6.279, 2.517, 5.812], [1.749, 6.162, 6.161], [7.219, 9.412, 6.69], [8.988, 1.961, 7.761], [0.2, 10.134, 12.35], [10.441, 2.371, 12.411], [2.459, 2.173, 5.111], [8.832, 9.543, 6.791], [4.527, 2.439, 11.876], [2.201, 8.133, 12.629], [9.819, 7.946, 10.57], [2.953, 6.062, 11.21], [9.32, 8.074, 6.395], [2.61, 7.685, 8.48], [4.846, 8.746, 6.152], [6.202, 2.205, 7.411], [6.778, 5.261, 6.612], [9.695, 8.738, 11.981], [9.443, 6.507, 6.766], [10.38, 1.083, 10.075], [7.101, 1.775, 12.163], [1.699, 2.822, 7.602], [9.465, 6.393, 8.398], [7.808, 2.2, 5.36], [8.573, 1.61, 15.202], [5.95, 6.058, 10.244], [3.26, 8.761, 5.928], [0.422, 5.476, 10.162], [5.09, 1.649, 5.095], [9.194, 1.832, 6.137], [3.193, 1.535, 9.659], [2.851, 7.636, 11.273], [9.324, 9.931, 8.29], [8.425, 5.74, 10.879], [3.969, 6.852, 8.794], [2.619, 8.9, 7.406], [6.53, 4.688, 8.112], [8.959, 3.141, 14.626], [6.053, 2.849, 11.542], [3.077, 2.262, 8.238], [6.088, 8.315, 7.058], [6.265, 6.781, 6.567], [9.668, 6.4, 10.002], [2.129, 1.038, 11.844], [3.602, 1.123, 5.58], [5.93, 10.003, 11.768], [8.343, 5.433, 6.268], [1.749, 6.509, 7.768], [8.362, 9.645, 11.931], [10.007, 7.797, 13.211], [5.746, 3.326, 8.489], [9.121, 0.865, 9.024], [5.181, 7.347, 9.695], [5.972, 8.356, 8.69], [3.092, 10.142, 5.078], [4.138, 3.494, 8.338], [2.486, 7.383, 16.102], [0.592, 7.501, 20.614], [0.641, 9.252, 22.569], [8.758, 9.613, 18.459], [2.006, 9.25, 21.094], [9.001, 0.343, 14.372], [3.315, 9.68, 16.45], [7.255, 2.244, 21.113], [9.291, 7.375, 18.551], [5.844, 0.498, 20.624], [8.83, 4.005, 18.672], [10.288, 2.693, 18.6], [9.847, 3.995, 22.205], [4.785, 8.523, 14.111], [8.699, 9.248, 22.635], [1.386, 5.928, 17.155], [6.951, 1.945, 15.289], [8.367, 3.994, 20.826], [4.495, 8.067, 11.066], [7.255, 5.745, 21.112], [3.442, 9.248, 22.629], [8.701, 5.748, 22.634], [2.006, 2.25, 21.092], [6.663, 8.791, 18.96], [1.33, 6.98, 14.057], [2.974, 4.548, 16.762], [7.747, 5.834, 19.039], [7.258, 9.246, 21.108], [3.493, 9.294, 18.971], [6.72, 0.017, 17.384], [5.885, 2.244, 22.585], [5.84, 3.993, 20.626], [2.005, 5.75, 21.094], [3.121, 7.501, 20.81], [0.577, 7.845, 17.688], [8.37, 7.496, 20.821], [9.845, 7.497, 22.204], [3.686, 4.073, 18.584], [8.175, 7.377, 17.011], [5.841, 7.489, 20.626], [8.7, 2.244, 22.638], [9.847, 0.497, 22.203], [5.886, 5.742, 22.585], [3.228, 0.732, 17.886], [0.59, 3.999, 20.613], [0.32, 3.683, 13.905], [4.807, 2.301, 17.942], [10.115, 5.52, 18.155], [0.642, 2.25, 22.57], [6.654, 2.003, 17.35], [1.195, 0.005, 17.731], [4.588, 3.998, 22.207], [5.885, 9.246, 22.576], [4.772, 7.817, 18.836], [7.425, 4.003, 17.139], [3.124, 0.498, 20.808], [2.503, 2.328, 18.997], [4.589, 7.497, 22.207], [0.707, 5.243, 12.815], [5.25, 7.637, 16.874], [10.041, 0.816, 18.424], [3.12, 4.002, 20.811], [0.641, 5.748, 22.571], [6.824, 3.937, 14.434], [0.595, 0.504, 20.613], [4.59, 0.497, 22.205], [2.314, 5.593, 18.986], [7.671, 2.252, 19.049], [8.372, 0.496, 20.818], [6.712, 6.077, 17.043], [3.443, 2.249, 22.621], [3.443, 5.751, 22.626], [7.372, 9.657, 18.164], [6.562, 4.334, 12.272], [0.845, 8.99, 15.087], [3.401, 4.436, 15.002], [6.96, 5.685, 15.139], [8.972, 1.425, 16.768], [0.545, 5.34, 15.406], [4.106, 8.304, 15.645], [2.843, 1.707, 16.206], [5.57, 8.493, 12.604], [4.997, 3.772, 14.883], [0.918, 1.312, 14.777], [2.225, 3.466, 11.095], [2.993, 5.848, 14.138], [10.648, -0.2, 14.212], [2.056, 1.947, 15.175], [2.233, 3.158, 14.454], [5.038, 5.684, 18.471], [1.616, 8.98, 16.67], [1.603, 5.024, 11.271]]}, "run_times": ["melt and quench of 2 cells with the learned potential PET-MAD, 64 runs (164 atoms): 2,180 to 7,327 s each on 4 vCPUs (AMD EPYC, Intel Xeon).", "r²SCAN relaxation, 128 runs (164 atoms): 112 to 1,046 s each on 16 vCPUs (AMD EPYC, Intel Xeon).", "HSE06 single point, 4 runs (164 atoms): 366 to 703 s each on 16 vCPUs (AMD EPYC)."]}